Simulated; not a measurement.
{"formula": "CaS", "space_group": "Fm-3m", "property": "core-level binding energy in X-ray photoemission", "of": {"line": "Ca 2p3/2"}, "method": {"name": "HSE06 without the valence electrons' spin–orbit coupling, with a core electron taken out of one atom in a supercell of 32 atoms, and the valence electrons relaxed (ΔSCF)", "program": "dft", "known_error": "In our tests without moments, this calculation in HSE06 missed 25 measured lines of B to Ti by 0.45 eV on average, mostly on the low side."}, "notes": ["The hole leaves the supercell charged. The DFT code adds 0.50 eV for its periodic images, with the electrons' permittivity of 4.6 that it gives in r²SCAN.", "Counted from the valence band's top, an energy tells as much of that top as of the atom's charge, and a spectrum that is counted from the Fermi level would lie higher.", "The energies are the calculation's own, with no measured line to set their scale. In the supercell, the DFT code's search for a lower state of the electrons was off. Satellites, vibrations and surfaces are left out.", "The remaining notes are on the crystal's structure and ground state.", "The gap in r²SCAN is typically 20 to 30% too narrow, by our tests."], "structure": {"cell": {"a": 5.696}, "sites": [["Ca", "4a", 0, 0, 0], ["S", "4b", 0.5, 0.5, 0.5]], "relaxed_in": "r²SCAN", "starting_structure": "a measured one from the Crystallography Open Database"}, "values": {"binding_energy_from_the_valence_band_top_eV": 344.0, "counted_from": "the valence band's top"}, "ground_state": {"method": "r²SCAN", "program": "dft", "energy_above_hull_meV_per_atom": 0, "magnetic_order": "none"}, "notes_on_the_results": {"notes": ["The same calculation in plain r²SCAN gives 346.89 eV. Part of that difference is the core's own, and alike in all of the element's crystals."]}, "run_times": {"this_property": ["HSE06 single point (2 atoms, 128 k-points): 3 s on 16 vCPUs (AMD EPYC).", "r²SCAN DFPT permittivity and Born charges with their ground state (2 atoms, 7×7×7 k-mesh, 7×7×7 k-mesh for the density and further k-points of its own for the field's response): 7 s on 4 vCPUs (Intel Xeon).", "pydefect, image-charge correction: 1 s on 4 vCPUs (Intel Xeon).", "HSE06 ΔSCF core-level binding energy from a ground state and a spin-polarised core-hole run (32 atoms, 2×2×2 k-mesh): 3.8 min on 16 vCPUs (AMD EPYC).", "r²SCAN single point (2 atoms, 128 k-points): 2 s on 4 vCPUs (AMD EPYC).", "r²SCAN ΔSCF core-level binding energy from a ground state and a spin-polarised core-hole run (32 atoms, 2×2×2 k-mesh): 11 s on 16 vCPUs (AMD EPYC).", "Together these used 65 vCPU-minutes."]}}